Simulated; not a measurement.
{"formula": "Zr2GaN", "space_group": "R3m", "property": "electric field gradients and quadrupole couplings", "method": {"name": "r²SCAN", "program": "dft", "known_error": "In our tests on 74 crystals, 83 quadrupole couplings of various elements lay typically 10% from the measured ones, and within 25% four times in five, though small ones can be far off."}, "notes": ["The gradients are for atoms at rest. Vzz is the tensor's principal value of largest size. A coupling is the size of eQVzz/h, for the isotope's tabulated quadrupole moment Q (Stone, IAEA, INDC(NDS)-0833, 2021). A site's number counts its element's sites in the structure's order."], "caution": "Some of these results are doubtful; see the notes after them.", "structure": {"cell": {"a": 3.249, "c": 21.187}, "sites": [["Zr", "3a", 0, 0, 0], ["Zr", "3a", 0, 0, 0.213], ["Ga", "3a", 0, 0, 0.4392], ["N", "3a", 0, 0, 0.6078]], "relaxed_in": "r²SCAN", "starting_structure": "a calculated one from the Alexandria database"}, "values": {"sites": {"Zr1": {"Vzz_1e21_V_per_m2": 2.63, "asymmetry": 0.0, "isotope": "91Zr", "quadrupole_coupling_size_MHz": 11.2, "highest_NQR_line_MHz": 3.35}, "Zr2": {"Vzz_1e21_V_per_m2": 2.06, "asymmetry": 0.0, "isotope": "91Zr", "quadrupole_coupling_size_MHz": 8.77, "highest_NQR_line_MHz": 2.63}, "Ga": {"Vzz_1e21_V_per_m2": -16.0, "asymmetry": 0.0, "Vzz_axis": "along c", "isotope": "69Ga", "quadrupole_coupling_size_MHz": 66.2, "highest_NQR_line_MHz": 33.1}, "N": {"Vzz_1e21_V_per_m2": -0.12, "asymmetry": 0.0, "isotope": "14N", "quadrupole_coupling_size_MHz": 0.058, "highest_NQR_line_MHz": 0.043}}}, "ground_state": {"method": "r²SCAN", "program": "dft", "energy_above_hull_meV_per_atom": 96, "magnetic_order": "none"}, "notes_on_the_results": {"notes": ["By Löwdin's projections, Ga's p orbital along the axis of Vzz holds 1.04 electrons, and the two across it 0.64 each on average. These counts move charge from anions to cations, so they compare only between sites with like neighbours, and to about 0.03 electron. In our tests such counts followed large changes of a gradient, but not always those of about 10%.", "At Zr1, Zr2 and N, a coarser mesh of k-points may change the gradient by up to a quarter, or by 0.04 × 10²¹ V/m² where it is small.", "The remaining notes are on the crystal's structure and ground state.", "Another structure of this formula, one built by analogy with a form of Zr₂InN, in space group P6_3/mmc, lies 26 meV per atom below the crystal."]}, "run_times": {"this_property": ["r²SCAN single point with electric field gradients (4 atoms, 17,150 k-points): 23 s on 16 vCPUs (AMD EPYC).", "r²SCAN single point with electric field gradients (4 atoms, 6,250 k-points): 32 s on 4 vCPUs (AMD EPYC).", "r²SCAN single point (4 atoms, 3,200 k-points): 26 s on 4 vCPUs (AMD EPYC).", "Together these used 10 vCPU-minutes."]}}